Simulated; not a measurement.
{"material": "A free film of α-PbO₂-type (Pbcn) GeO2 with (110) faces, 5 layers of cations thick, at its crystal's own lattice, bare", "series": ["A free film of a compound in the phase α-PbO₂-type (Pbcn) with (110) faces, 5 layers of cations thick, at its crystal's own lattice, bare. What changes is the compound.", "A free film of α-PbO₂-type (Pbcn) GeO2 with (110) faces, at its crystal's own lattice, bare. What changes is the thickness."], "method": "Plane-wave PAW DFT in VASP 6.6.1, with static nuclei and a 600 eV cutoff, on a neutral periodic film of Ge20O40 with 14 Å of vacuum and a dipole correction. It was cut from the crystal's r²SCAN+rVV10 structure (indexed on a cell of 4.305, 5.324 and 4.773 Å at 90.0°, 90.0° and 90.0°), with a face of 4.773 × 6.847 Å at 90.0°. Energies are on a 3×2 k-mesh that is shifted off Γ. Levels are on a 4×2 one with Γ, which can miss a band's edge, and so are HSE06's energies, as differences from r²SCAN+rVV10's. One-shot HSE06 is HSE06's energy and levels on r²SCAN+rVV10's orbitals, without self-consistency. There is no vibrational energy, substrate or electrode. The learned potential PET-MAD, with an electrostatic term of ours, relaxed 357 arrangements of a face on 2 cuts of the crystal, with the inside held, and then 15 whole films. With its steps, r²SCAN+rVV10 relaxed 1 structure. No larger cell was searched, and no other phase unless the film fell into it. Every atom was free, with no symmetry. The other functionals' values are single points on that structure and on its crystal's. By our own marks, a film keeps its phase if at most a twentieth of its middle layers' bonds break, as few are new, and as vectors they lie within 0.35 Å of the crystal's on average. A bond that moves by over 1.2 Å counts as broken.", "known_errors": ["r²SCAN+rVV10's bare surface energies, as means over Wulff shapes, against 17 measured on oxides, nearly all by calorimetry on powders: 28% off on average (our mark is 25%), and 7 are too large in size; the changes between them are 79% off (mark 50%), and 37 of 49 go the right way. This missed our marks. The measurements disagree too: monoclinic ZrO2 has 3.45 J/m² by its heat of solution (Radha et al., 2009), and 1.93 by that of adsorbing water (Drazin and Castro, 2015).", "r²SCAN+rVV10's shifts of the outer atoms, against 18 from diffraction on TiO2, Al2O3, MgO and ZnO: 64% off on average (our mark is 40%), and 12 are too large in size; 16 of 18 have the right sign. This missed our marks.", "The crystals' ionisation energies in HSE06, one-shot or self-consistent, against 9 from photoemission on oxides and GaN: 7% off on average (our mark is 10%), and 3 are too large in size; the changes between them are 71% off (mark 50%), and 24 of 27 go the right way. This missed our marks.", "A search with twice the effort, from another seed, found a lower form, by over 0.02 J/m², in 0 of 40 bare films that keep their phase. The largest gain was 0.00 J/m², or 0% of their mean surface energy.", "The records give the forms so found, but a film with no such start may have missed as much.", "In PBEsol, Quantum ESPRESSO's energies for each area differ from VASP's by 1.1% on average, in 82 of our bare films.", "On average over the 15 of our bare GeO2 films that had both, one-shot HSE06 differs from self-consistent HSE06 by 0.5% in the energy for each area, +0.01 eV (+0.1%) in the ionisation energy and -0.02 eV (-0.6%) in the gap."], "thickness_at_the_crystal's_density_nm": 1.67, "r²SCAN+rVV10_phase": "Of the 36 bonds that its middle has as cut, it has broken 0, and it has made 0 new. As vectors they lie 0.02 Å from the crystal's. The coordination there is 6.0. So it keeps its phase.", "energies": {"about": "The film's energy over that of its crystal, for the area of its two faces, so it's their mean.", "surface_energy_J_per_m2": {"r²SCAN+rVV10": 1.708, "r²SCAN": 1.443, "PBEsol": 1.297, "LDA": 1.537, "one-shot HSE06": 1.296, "spread_as_percent_of_the_main_value": 24}, "the_compound's_usual_phase": "rutile (P4₂/mnm)", "the_film's_energy_over_that_phase's_crystal_meV_per_cation": {"r²SCAN+rVV10": 448.0, "r²SCAN": 403.2, "PBEsol": 362.7, "LDA": 404.9, "one-shot HSE06": 379.4}, "its_own_crystal's_part_of_that_meV_per_cation": {"r²SCAN+rVV10": 99.7, "r²SCAN": 108.8, "PBEsol": 98.0, "LDA": 91.3, "one-shot HSE06": 115.0}}, "r²SCAN+rVV10_stress": {"about": "The film's stress beyond its crystal's, as the mean of its two faces. It's positive where a face would shrink, and x is along the cell's first axis.", "surface_stress_N_per_m": {"xx": -2.68, "yy": -2.24, "xy": 0.0}}, "levels_eV": {"the_top's_vacuum_over_the_bottom's": {"r²SCAN+rVV10": 0.01, "r²SCAN": 0.01, "PBEsol": 0.01, "LDA": 0.01}, "about_the_edges": "Against the vacuum beside each face. The film's own edges are its last filled and first empty levels, wherever in the film they lie. The crystal's edges are those of the bulk, placed by the mean potential at the middle layers' cations, so they leave out surface states and confinement.", "the_film's_own_edges": {"r²SCAN+rVV10": {"top": {"ionisation_energy": 7.96, "electron_affinity": 5.56}, "bottom": {"ionisation_energy": 7.95, "electron_affinity": 5.55}, "gap": 2.41}, "one-shot HSE06": {"top": {"ionisation_energy": 8.87, "electron_affinity": 5.24}, "bottom": {"ionisation_energy": 8.86, "electron_affinity": 5.23}, "gap": 3.63}}, "the_crystal's_edges": {"r²SCAN+rVV10": {"top": {"ionisation_energy": 8.34, "electron_affinity": 5.56}, "bottom": {"ionisation_energy": 8.33, "electron_affinity": 5.55}, "gap": 2.78}, "one-shot HSE06": {"top": {"ionisation_energy": 9.18, "electron_affinity": 5.24}, "bottom": {"ionisation_energy": 9.17, "electron_affinity": 5.23}, "gap": 3.94}}}, "r²SCAN+rVV10_structure": {"about": "Coordinations are Hoppe's effective ones, with their weighted bond lengths. An anion's charge is Bader's, with its hydrogens'. A face's anions are those down to 1.2 Å under its outer layer of cations.", "space_group_within_0.05_A": "P2_1/c", "its_cut_leaves_two_like_faces": true, "the_crystal": {"coordination": 6.0, "bond_A": 1.89, "bader_charge_e": 2.59, "anions": ["8 O on 3 cations at 1.89 Å, -1.29 e"]}, "layers_of_cations_from_the_top": {"coordination": [5.4, 5.9, 6.0, 5.9, 5.4], "bond_A": [1.869, 1.887, 1.891, 1.887, 1.869], "bader_charge_e": [2.52, 2.59, 2.59, 2.59, 2.52]}, "spacings_between_them_A": [3.325, 3.337, 3.337, 3.326], "their_changes_from_the_crystal's_percent": [-0.7, -0.3, -0.3, -0.7], "each_face's_anions_and_any_foreign_ones_inside": {"top": ["2 O on 2 cations at 1.81 Å, -1.20 e", "4 O on 3 cations at 1.89 Å, -1.27 e"], "bottom": ["2 O on 2 cations at 1.81 Å, -1.20 e", "4 O on 3 cations at 1.89 Å, -1.27 e"]}, "cell_A": [[4.773, 0.0, 0.0], [0.0, 6.847, 0.0], [0.0, 0.0, 29.7]], "fractional_positions": {"O": "0.5577 0.0738 0.7640; 0.9426 0.5738 0.7640; 0.0754 0.2095 0.7418; 0.4250 0.7095 0.7418; 0.5716 0.3928 0.7144; 0.9287 0.8928 0.7144; 0.4259 0.0297 0.6832; 0.0744 0.5297 0.6832; 0.9182 0.1814 0.6531; 0.5822 0.6814 0.6531; 0.0801 0.8220 0.6261; 0.4203 0.3220 0.6261; 0.5791 0.0012 0.5985; 0.9213 0.5012 0.5985; 0.0775 0.1394 0.5736; 0.4229 0.6394 0.5736; 0.5788 0.2909 0.5392; 0.9217 0.7909 0.5392; 0.0801 0.4277 0.5133; 0.4204 0.9277 0.5133; 0.5801 0.6076 0.4867; 0.9203 0.1076 0.4867; 0.4217 0.2444 0.4609; 0.0788 0.7444 0.4609; 0.5775 0.8959 0.4264; 0.9229 0.3959 0.4264; 0.0791 0.0341 0.4015; 0.4213 0.5341 0.4015; 0.9202 0.7133 0.3739; 0.5801 0.2133 0.3739; 0.0822 0.3539 0.3469; 0.4182 0.8539 0.3469; 0.9259 0.0057 0.3168; 0.5744 0.5057 0.3168; 0.0716 0.6425 0.2856; 0.4287 0.1425 0.2856; 0.5753 0.8258 0.2582; 0.9250 0.3258 0.2582; 0.4425 0.4615 0.2360; 0.0577 0.9615 0.2360", "Ge": "0.2722 0.9598 0.7369; 0.2281 0.4598 0.7369; 0.7452 0.1467 0.7117; 0.7551 0.6467 0.7117; 0.2459 0.0675 0.6290; 0.2544 0.5675 0.6290; 0.7494 0.2571 0.5957; 0.7511 0.7571 0.5957; 0.2512 0.1726 0.5174; 0.2493 0.6726 0.5174; 0.7493 0.3626 0.4826; 0.7512 0.8626 0.4826; 0.2511 0.2783 0.4043; 0.2493 0.7783 0.4043; 0.7459 0.9678 0.3710; 0.7545 0.4678 0.3710; 0.2451 0.8886 0.2883; 0.2551 0.3886 0.2883; 0.7281 0.5756 0.2631; 0.7722 0.0755 0.2631"}}, "run_times": ["a crystal's r²SCAN+rVV10 relaxation in VASP, with steps from PET-MAD, 2 runs (6 to 12 atoms): 347 to 884 s each on 16 vCPUs (AMD EPYC).", "a search of the faces with the learned potential PET-MAD, 3 runs (60 atoms): 113 to 147 s each on 16 vCPUs (AMD EPYC, Intel Xeon).", "a film's r²SCAN+rVV10 relaxation in VASP, with steps from PET-MAD (60 atoms): 870 s on 32 vCPUs (Intel Xeon).", "relaxations with the learned potential PET-MAD (60 atoms): 21 s on 8 vCPUs (AMD EPYC).", "a film's single points in VASP, in r²SCAN+rVV10, r²SCAN, PBEsol and the LDA, with Bader's charges by critic2 (60 atoms): 1,940 s on 32 vCPUs (AMD EPYC).", "a film's one-shot HSE06 single point in VASP, after one in r²SCAN+rVV10 (60 atoms): 2,073 s on 16 vCPUs (AMD EPYC).", "a crystal's single points in VASP, in r²SCAN+rVV10, r²SCAN, PBEsol and the LDA, with Bader's charges by critic2, 3 runs (6 to 12 atoms): 267 to 441 s each on 16 vCPUs (AMD EPYC).", "a crystal's one-shot HSE06 single point in VASP, after one in r²SCAN+rVV10, 3 runs (6 to 12 atoms): 287 to 1,395 s each on 16 vCPUs (AMD EPYC, Intel Xeon)."]}